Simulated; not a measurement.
{"formula": "TiNbCo2", "space_group": "P4/mmm", "property": "orbital make-up of the electronic states", "method": {"name": "r²SCAN, with Löwdin's projections of the states", "program": "our DFT code", "known_error": "In our tests on 61 crystals, our DFT code and VASP agreed within 0.05 eV on a centre and 1 point on a share nine times in ten, but another choice of orbitals often changes a share by 10 to 60% of itself, and typically moves a centre by 0.1 eV, or by 0.3 for an early metal's d and 0.7 for a metal's p."}, "notes": ["Our DFT code projects the states on free atoms' orbitals, made orthogonal by Löwdin's method, and our own script averages over energy, so counts and shares are approximate.", "A shell's centre is the mean energy of the middle 80% of its filled states, over all its element's atoms, and its marks are the means around their 10% and 90% points. Its count includes its share of the bonds, so a formally empty shell has one too.", "Energies are from the Fermi level, and states are counted down to −12 eV, or −17 for Ti 3d and Nb 4d. A shell may have gaps between its marks, so its centre is a mean and needn't be a level. Weight in a distant band can pull a mark far out, and the centre too.", "Densities of states are of both spins, and are converged to about 5%, except beside narrow peaks and in dips. Those at the Fermi level are averaged over about 0.1 eV, so beside a steep edge they take in its tail.", "The rest of the states lies in shells that aren't named, such as most elements' outer s, or in no orbital, as between the atoms. Most metals' empty p shells aren't projected on, so their neighbours' counts and shares take in part of that weight.", "The remaining notes are on the crystal's structure and ground state.", "r²SCAN puts the magnetic metals Cr, Fe and Co too low in energy beside many of their compounds, so one that has been made can seem unstable, most of all where that element is among its competing phases.", "r²SCAN can give a metal moments that are too large, or that the real one lacks, and can choose the wrong order."], "values": {"filled_shells": {"Ti 3d": {"electrons_per_atom": 2.9, "centre_eV": -2.18, "lower_mark_eV": -4.2, "upper_mark_eV": -0.4}, "Nb 4d": {"electrons_per_atom": 4.4, "centre_eV": -2.44, "lower_mark_eV": -4.5, "upper_mark_eV": -0.4}, "Co 3d": {"electrons_per_atom": 7.7, "centre_eV": -2.59, "lower_mark_eV": -4.1, "upper_mark_eV": -1.2}}, "states_at_the_fermi_level_per_eV_per_atom": 0.67, "mean_states_per_eV_per_atom_in_ranges_from_the_fermi_level": {"−1.5 to 0 eV": 0.92, "−0.3 to 0 eV": 0.7, "0 to 0.3 eV": 0.51, "0 to 1.5 eV": 1.04}, "shares_at_the_fermi_level_percent": {"Nb 4d": 35, "Ti 3d": 31, "Co 3d": 20, "the rest": 14}, "states_at_the_fermi_level_per_eV_per_atom_of_its_element": {"Ti 3d": 0.82, "Nb 4d": 0.95, "Co 3d": 0.27}}, "structure": {"cell": {"a": 3.032, "c": 6.087}, "sites": [["Ti", "1a", 0, 0, 0], ["Nb", "1b", 0, 0, 0.5], ["Co", "2h", 0.5, 0.5, 0.2388]], "relaxed_in": "r²SCAN", "starting_structure": "a calculated one from the Alexandria database"}, "ground_state": {"method": "r²SCAN", "program": "our DFT code", "energy_above_hull_meV_per_atom": 8, "magnetic_order": "ferromagnetic"}, "notes_on_the_results": {"notes": ["Within 1.5 eV of the Fermi level the density of states, per eV and atom and averaged over about 0.1 eV, is highest (2.39) at +1.40 eV. Within 1.5 eV of the Fermi level it is lowest (0.41) at +0.30 eV."]}, "run_times": {"this_property": ["Our DFT code, r²SCAN single point with density of states (4 atoms, 864 k-points, 5,324-point k-mesh for the density of states, spin-polarised): 56 s on 4 vCPUs (AMD EPYC)."]}}